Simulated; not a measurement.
{"formula": "Cu2HfTe2S", "space_group": "C2/m", "property": "point defect", "of": {"defect": "Te on S's site"}, "method": {"name": "r²SCAN supercell at one k-point, searched from several starting structures in PBEsol, corrected for its size, and set against HSE06's band edges", "program": "VASP 6.6.1, with our DFT code for the band edges and the permittivity, and pydefect 0.10.1 for the correction", "known_error": "This sort of defect wasn't checked systematically, but donors' levels deeper than 0.1 eV were 0.4 eV from measured ones on average, and anion vacancies' 0.6 eV; formation energies were 0.5 eV off for Schottky and Frenkel pairs, nearly all in halides, and a like calculation of neutral oxygen vacancies was 0.8 eV off; those tests had no host whose gap r²SCAN closes."}, "notes": ["Charges from +2 to −2 were calculated, in a supercell of 48 atoms whose images lie 10.8 Å apart. There, at one mean-value k-point, away from Γ, VASP relaxed 15 defect structures with PBEsol, and then, with r²SCAN, the best at each charge that the defect held. A relaxation stops, often at its first step in the second functional, once it is predicted to gain under 4 meV more in the first or 8 meV in the second, and that gain is counted. One that runs out of steps may have up to 50 meV left. The size correction (after Kumagai and Oba) uses a static permittivity of 10 to 26 by axis, from our DFT code's perturbation theory with r²SCAN. That functional gives this crystal a direct gap of only 0.38 eV, so the permittivity is a rough one, from a coarse k-mesh that avoids the points of high symmetry.", "An electron that might trap itself beside it wasn't sought. Only the nearest neighbours are listed, so longer bonds may be left out.", "The remaining notes are on the crystal's structure and ground state.", "r²SCAN puts Cu's and Ag's filled d levels too high, so such a compound's gap is typically 0.6 to 1.1 eV too narrow, and can close."], "caution": "Some of these results are doubtful; see the notes after them.", "values": {"host_band_gap_eV": 0.4, "stable_charges": [0], "transition_levels": [], "formation_energy_with_fermi_level_at_valence_band_top_eV": {"0": -0.19}, "formation_energy_with_fermi_level_in_mid_gap_eV": -0.19, "growth_for_these_energies": {"favours_the_defect": "most", "chemical_potentials_from_elements_at_0_K_eV": {"Te": -0.22, "S": -1.37}, "in_equilibrium_with": ["the phases into which the crystal would decompose, in its place", "elemental Cu", "solid Cu₇Te₄ from OQMD", "solid HfS₂ from the Materials Project", "solid Cu₂HfTe₃ from the Materials Project"]}}, "structure": {"cell": {"a": 20.422, "b": 3.977, "c": 7.238, "beta": 103.85}, "sites": [["Cu", "4i", 0.0536, 0, 0.1445], ["Cu", "4i", 0.2872, 0, 0.5806], ["Hf", "4i", 0.3565, 0, 0.9692], ["Te", "4i", 0.0689, 0, 0.7899], ["Te", "4i", 0.2511, 0, 0.2164], ["S", "4i", 0.403, 0, 0.6972]], "relaxed_in": "r²SCAN", "starting_structure": "a calculated one from the Open Quantum Materials Database"}, "ground_state": {"method": "r²SCAN", "program": "our DFT code", "energy_above_hull_meV_per_atom": 53, "magnetic_order": "none"}, "notes_on_the_results": {"notes": ["Its formation energy is below zero at every Fermi level, so either the crystal takes up this defect in bulk, or a competing phase that would limit it isn't listed.", "Aligned by the mean electrostatic potential, HSE06's valence-band top lies 0.30 eV below r²SCAN's, and its conduction-band bottom 0.04 eV above r²SCAN's, whose gap is 0.06 eV with the supercell's settings. Spin–orbit coupling is left out, and may narrow that gap by up to a few tenths of an eV. Unless it is said below, a deep level stays put while those edges move, so its depth changes by that edge's shift.", "The defect is neutral at every Fermi level, with no level in the gap.", "At a charge of 0, it has 3 Cu at 2.56 to 2.59 Å and 1 Hf at 2.73 Å, where S had 3 Cu at 2.31 to 2.36 Å and 1 Hf at 2.38 Å, and lies 0.4 Å off the site.", "These energies put the crystal 53 meV per atom above its competing phases of other formulas, so it is taken as level with them, which narrows the chemical potentials' range or fixes them.", "No growth is in equilibrium with so unstable a crystal. Its own atoms' chemical potentials are on average 0.05 eV higher than those that are used, and one element's may be many times that, which would shift the formation energies, but not the levels."]}, "run_times": {"this_property": ["Our DFT code, r²SCAN single point, 2 runs (12 atoms): 11 s (36 k-points) and 32 s (150 k-points) on 4 vCPUs (Intel Xeon).", "Our DFT code, r²SCAN single point with band energies, 2 runs (12 atoms, 96 k-points): 9 s (bands at 31 k-points) and 17 s (bands at 138 k-points) on 16 vCPUs (Intel Xeon).", "Our DFT code, r²SCAN single point with band energies, 4 runs (12 atoms): from 24 s (96 k-points, bands at 13 k-points) to 30 s (96 k-points, bands at 26 k-points) on 4 vCPUs (Intel Xeon), summing to 1.8 min.", "Our DFT code, HSE06 single point with band energies, 3 runs (12 atoms, 80 k-points): from 5.5 min (bands at 2 k-points) to 8.9 min (bands at 10 k-points) on 16 vCPUs (Intel Xeon), summing to 21 min.", "Our DFT code, HSE06 single point (12 atoms, 80 k-points): 3.6 min on 16 vCPUs (Intel Xeon).", "Our DFT code, r²SCAN DFPT permittivity and Born charges with their ground state (12 atoms, 36 k-points): 6.4 min on 16 vCPUs (Intel Xeon).", "Our DFT code, r²SCAN DFPT Γ-point phonons with their ground state (12 atoms, 36 k-points): 25 min on 16 vCPUs (Intel Xeon).", "pydefect, finite-size charge corrections, 12 runs: 2 to 4 s each on 4 vCPUs (AMD EPYC), summing to 36 s.", "Its runs, timed or not, include those on the perfect crystal, and any on an element, but not those behind its hull of competing phases."]}}